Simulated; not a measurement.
{"formula": "Y4SnTe3", "space_group": "I4/mmm", "property": "electric field gradients and quadrupole couplings", "method": {"name": "r²SCAN+rVV10", "program": "dft", "known_error": "In our tests on 74 crystals, 83 quadrupole couplings of various elements lay typically 10% from the measured ones, and within 25% four times in five, though small ones can be far off."}, "notes": ["The gradients are for atoms at rest. Vzz is the tensor's principal value of largest size. A site's number counts its element's sites in the structure's order.", "Spin–orbit coupling is left out, which can move the gradients at and beside Sn and Te. In our tests it moved some heavy elements' by next to nothing, and Bi's in Bi₂Se₃ by over half."], "caution": "Some of these results are doubtful; see the notes after them.", "values": {"sites": {"Y1": {"Vzz_1e21_V_per_m2": -6.33, "asymmetry": 0.12}, "Y2": {"Vzz_1e21_V_per_m2": -2.63, "asymmetry": 0.0}, "Sn": {"Vzz_1e21_V_per_m2": -4.23, "asymmetry": 0.0, "Vzz_axis": "along c (towards a neighbouring Y)"}, "Te1": {"Vzz_1e21_V_per_m2": 6.2, "asymmetry": 0.0}, "Te2": {"Vzz_1e21_V_per_m2": -0.89, "asymmetry": 0.0}}}, "structure": {"cell": {"a": 6.15, "c": 12.377}, "sites": [["Y", "4c", 0, 0.5, 0], ["Y", "4e", 0, 0, 0.2422], ["Sn", "2a", 0, 0, 0], ["Te", "2b", 0, 0, 0.5], ["Te", "4d", 0, 0.5, 0.25]], "relaxed_in": "r²SCAN+rVV10", "starting_structure": "a calculated one from the Alexandria database"}, "ground_state": {"method": "r²SCAN+rVV10", "program": "dft", "energy_above_hull_meV_per_atom": 0, "magnetic_order": "none"}, "notes_on_the_results": {"notes": ["By Löwdin's projections, Sn's p orbital along the axis of Vzz holds 1.16 electrons, and the two across it 1.14 each on average. These counts move charge from anions to cations, so they compare only between sites with like neighbours, and to about 0.03 electron. In our tests an imbalance of under 0.2 electron followed the gradient poorly.", "At Y1, Y2, Te1 and Te2, a coarser mesh of k-points may change the gradient by up to a quarter, or by 0.04 × 10²¹ V/m² where it is small."]}, "run_times": {"this_property": ["r²SCAN+rVV10 single point with electric field gradients, 2 runs (8 atoms): 12 s (864 k-points) and 15 s (2,025 k-points) on 16 vCPUs (AMD EPYC).", "r²SCAN+rVV10 single point (8 atoms, 392 k-points): 28 s on 4 vCPUs (AMD EPYC).", "Together these used 9.1 vCPU-minutes."]}}